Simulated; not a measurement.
{"formula": "LuRhSn", "space_group": "P-62m", "property": "electric field gradients and quadrupole couplings", "method": {"name": "r²SCAN", "program": "dft", "known_error": "In our tests on 74 crystals, 83 quadrupole couplings of various elements lay typically 10% from the measured ones, and within 25% four times in five, though small ones can be far off."}, "notes": ["The gradients are for atoms at rest. Vzz is the tensor's principal value of largest size. A coupling is the size of eQVzz/h, for the isotope's tabulated quadrupole moment Q (Stone, IAEA, INDC(NDS)-0833, 2021). A site's number counts its element's sites in the structure's order.", "Spin–orbit coupling is left out, which can move the gradients at and beside Lu and Sn. In our tests it moved some heavy elements' by next to nothing, and Bi's in Bi₂Se₃ by over half."], "caution": "Some of these results are doubtful; see the notes after them.", "structure": {"cell": {"a": 7.554, "c": 3.645}, "sites": [["Lu", "3f", 0.4005, 0, 0], ["Rh", "1a", 0, 0, 0], ["Rh", "2d", "1/3", "2/3", 0.5], ["Sn", "3g", 0.7321, 0, 0.5]], "relaxed_in": "r²SCAN", "starting_structure": "a calculated one from the Materials Project"}, "values": {"sites": {"Lu": {"Vzz_1e21_V_per_m2": 8.07, "asymmetry": 0.21, "Vzz_axis": "at right angles to c (towards a neighbouring Rh)", "isotope": "175Lu", "quadrupole_coupling_size_MHz": 681, "highest_NQR_line_MHz": 145}, "Rh1": {"Vzz_1e21_V_per_m2": 8.75, "asymmetry": 0.0}, "Rh2": {"Vzz_1e21_V_per_m2": 16.0, "asymmetry": 0.0}, "Sn": {"Vzz_1e21_V_per_m2": 9.83, "asymmetry": 0.97}}}, "ground_state": {"method": "r²SCAN", "program": "dft", "energy_above_hull_meV_per_atom": 0, "magnetic_order": "none"}, "notes_on_the_results": {"notes": ["At Rh1, Rh2 and Sn, a coarser mesh of k-points may change the gradient by up to a quarter, or by 0.04 × 10²¹ V/m² where it is small.", "Where the asymmetry is near 1, Vzz's sign and axis say little.", "The remaining notes are on the crystal's structure and ground state.", "Learned potentials relaxed some other structures of this formula and put them higher, and DFT didn't calculate them, so one may still be lower."]}, "run_times": {"this_property": ["r²SCAN single point with electric field gradients (9 atoms, 2,662 k-points): 40 s on 16 vCPUs (AMD EPYC).", "r²SCAN single point with electric field gradients (9 atoms, 1,458 k-points): 78 s on 4 vCPUs (AMD EPYC).", "Together these used 16 vCPU-minutes."]}}